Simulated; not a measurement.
{"material": "amorphous Al₄₂Y₃₃Hf₂₅ oxide", "nominal_atomic_percent": {"Al": 16.0, "Hf": 9.52, "O": 61.9, "Y": 12.57}, "how_its_cells_were_made": "The learned potential PET-MAD-S 1.6 cooled 6 melts of about 99 atoms (starting temperature 4100 to 4500 K) at 91 to 98 K/ps, with its pressure corrected to DFT's, to 45% of their starting temperature, and then to 300 K in a few ps. VASP, in r²SCAN+rVV10 without spin, then relaxed each glass's atoms and volume at 0 K. Springs kept the hot anions from pairing. So fast a quench leaves more disorder than a real glass has, and the composition may really crystallise or unmix.", "cell": "Number 3 of 6. One cell's values scatter about the glass's.", "atoms_in_the_cell": {"Al": 16, "Hf": 9, "O": 60, "Y": 12}, "structure": {"method": "A learned potential's quench, last relaxed in r²SCAN+rVV10 by our DFT code.", "cubic_cell_side_angstrom": 10.541, "positions_angstrom": {"Al": [[4.51, 3.26, 8.32], [6.4, 6.69, 0.93], [6.22, 0.39, 9.01], [1.06, 6.4, 9.87], [1.71, 6.14, 2.45], [9.47, 5.97, 1.16], [8.13, 8.02, 2.72], [3.11, 9.18, 2.5], [8.35, 8.62, 9.51], [9.42, 4.14, 8.99], [7.32, 10.09, 1.22], [9.81, 0.67, 5.97], [6.67, 4.27, 3.61], [5.63, 9.06, 3.36], [4.38, 6.21, 3.52], [7.75, 6.66, 5.18]], "Hf": [[4.17, 4.67, 0.8], [3.75, 8.22, 9.88], [0.69, 9.25, 7.79], [9.2, 1.5, 2.76], [1.72, 1.53, 3.49], [9.67, 6.46, 7.22], [3.72, 3.65, 5.34], [0.44, 9.19, 1.08], [3.75, 0.38, 7.62]], "O": [[9.1, 2.0, 0.83], [1.6, 6.29, 4.33], [6.61, 0.7, 0.21], [2.13, 10.05, 3.72], [0.21, 2.93, 9.36], [5.72, 3.27, 4.74], [0.91, 7.45, 6.7], [0.22, 0.41, 1.92], [7.47, 7.32, 6.77], [0.06, 2.97, 3.0], [1.97, 7.7, 9.14], [4.46, 7.32, 8.2], [0.25, 0.88, 7.41], [2.56, 9.49, 6.98], [3.24, 5.2, 2.64], [0.27, 5.43, 8.65], [0.41, 9.89, 9.67], [1.94, 5.48, 0.56], [7.14, 7.97, 4.19], [1.7, 3.13, 5.08], [5.8, 5.54, 2.67], [8.79, 9.48, 0.46], [5.77, 10.17, 4.69], [7.09, 7.51, 9.96], [5.01, 2.91, 1.4], [2.26, 2.18, 1.61], [10.43, 0.94, 4.41], [3.73, 2.33, 6.92], [1.72, 7.91, 2.29], [9.13, 4.59, 0.17], [4.23, 7.96, 3.39], [4.64, 9.96, 9.41], [8.28, 5.21, 8.07], [7.51, 2.98, 2.74], [9.95, 3.97, 6.6], [8.0, 6.5, 1.86], [9.52, 6.66, 5.16], [6.6, 8.55, 1.83], [5.69, 4.22, 7.47], [9.75, 8.52, 2.81], [4.35, 5.69, 5.16], [7.67, 4.96, 4.87], [2.65, 9.53, 0.74], [8.17, 1.26, 5.98], [5.72, 0.2, 7.29], [5.36, 1.99, 9.15], [2.64, 1.23, 8.98], [6.11, 5.07, 0.01], [7.79, 10.07, 8.61], [9.58, 8.01, 8.43], [3.55, 3.91, 9.63], [2.76, 4.66, 6.98], [9.8, 9.45, 6.12], [7.63, 0.19, 2.8], [3.61, 2.0, 4.06], [10.36, 7.22, 0.32], [4.57, 6.95, 0.64], [8.18, 2.74, 8.8], [4.62, 10.26, 2.29], [0.08, 5.41, 2.36]], "Y": [[2.99, 6.72, 6.64], [7.11, 3.02, 0.34], [0.62, 3.45, 0.93], [0.09, 4.61, 4.55], [3.8, 1.16, 0.35], [0.6, 8.33, 4.48], [6.3, 6.13, 8.37], [7.25, 9.7, 6.21], [9.53, 1.04, 9.46], [7.6, 3.33, 6.65], [1.39, 3.0, 7.52], [5.61, 1.46, 3.43]]}}, "density": {"method": "The volume that VASP's r²SCAN+rVV10 gave after the learned potential's quench.", "known_error": "It was 4% from the measured density (root mean square) in 45 oxide glasses and dense films.", "g_per_cm3": 5.76}, "thermal_conductivity": {"method": "Calculated by the harmonic theory of Allen and Feldman, in r²SCAN+rVV10 without spin, by our plane-wave PAW DFT code. That relaxed the cell's atoms again at its volume, to 0.003 eV/Å, and found its force constants by perturbation theory, at 500 eV and Γ. They were interpolated to 4×4×4 wavevectors, with the long-ranged forces of the Born charges. A mode's diffusivity sums its couplings to the others by the heat flux, and we gave that sum's delta function a Gaussian's standard deviation of 1.3 meV, which is four spacings of the lower half of the modes. The modes have Bose–Einstein statistics, and the structure is frozen at every temperature. Anharmonicity, the long free paths of sound waves, any electrons' heat and a film's interfaces are left out.", "known_error": "It usually reads low, and it failed its check on films. For about 55 bulk oxide glasses at room temperature, it gave a median 0.8 of the measured value, and 0.65 to 1.1 for eight in ten. About a quarter of those were measured as diffusivities, which we multiplied by our own heat capacities. For 19 oxide and nitride films the median was 0.8 too, but that range was 0.5 to 1.6, and it predicted the changes between one laboratory's films no better than assuming none. In–Zn and In–Ga–Zn oxides read 0.45 to 0.75, and no oxide of Hf or Zr could be checked. Other temperatures are nearly unchecked, and the cold values can be much lower still, as Si₃N₄'s was at 100 K.", "cautions": ["Some of these results are doubtful; see the notes after them."], "at_300_k_w_per_m_k": 0.91, "along_x_y_and_z_at_300_k_w_per_m_k": [0.94, 0.894, 0.896], "by_temperature_w_per_m_k": {"100 K": 0.412, "150 K": 0.597, "200 K": 0.736, "250 K": 0.837, "300 K": 0.91, "400 K": 1.0, "500 K": 1.05, "600 K": 1.09}, "notes_on_the_results": {"cautions": ["In this cell, some interpolated modes away from Γ are imaginary, and are left out."]}}, "dielectric_response": {"method": "Perturbation theory in r²SCAN+rVV10 by our DFT code, on a shifted 2×2×2 mesh, with the ions' part from the harmonic modes at Γ. One soft mode can dominate that part in a cell.", "known_error": "These weren't themselves checked against measurements. In 356 oxide cells both constants were a median 2% above those of a method in VASP, whose static constant erred by about 25% against measured oxides. That one was 1.6 to 1.8 times too high for five of nine films with much La or Zr, and only 0.4 to 0.6 of the four highest measured constants, those of Nb₂O₅, SrTa₂O₆, LaLuO₃ and a bismuth borate.", "electronic_dielectric_constant": 3.65, "static_dielectric_constant": 15.3, "mean_born_charges_e": {"Al": 2.8, "Hf": 4.64, "O": -2.2, "Y": 3.78}}, "run_times": ["r²SCAN+rVV10 relaxation, perturbation theory with a field and Allen–Feldman sums in our DFT code (97 atoms): 497 s on 16 vCPUs (AMD EPYC)."]}